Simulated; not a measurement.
{"formula": "HfCo3P2", "space_group": "C2/m", "property": "magnetic ground state among collinear orders", "method": {"name": "r²SCAN", "program": "dft", "known_error": "On metals of V to Ni other than oxides and halides in our tests, it told rightly whether a magnet has a net moment or is an antiferromagnet in 82 of 96, made strong magnets' net moments 14% too large on average, and gave moments to 13 of 22 that have no magnetic order. Its competing phases and elements may have used any of our builds. Put on one zero, their energies agreed within 0.13 meV per atom in nine of ten, but about one magnetic run in fifty ended in another state."}, "notes": ["The moments are spins alone, and a site's is that within a sphere whose radius is about 0.4 of its atom's shortest bond.", "A label such as Hf1 counts that element's sites, in the structure's order.", "The values with spin–orbit coupling rest on a further run, with no atom moved and the spins started along c. All the others leave it out.", "The polarisation is averaged over about 0.1 eV.", "Moments that are too large can reverse the polarisation's sign, as they do in iron.", "r²SCAN puts the magnetic metals Cr, Fe and Co too low in energy beside many of their compounds, so one that has been made can seem unstable, most of all where that element is among its competing phases.", "In our tests r²SCAN made most magnetic metals' net moments too large, a few by over half. A weak moment can be several times too large, and even a large one may not be real."], "caution": "Some of these results are doubtful; see the notes after them.", "structure": {"cell": {"a": 14.485, "b": 3.552, "c": 8.826, "beta": 107.68}, "sites": [["Hf", "2a", 0, 0, 0], ["Hf", "4i", 0.1531, 0, 0.6904], ["Co", "2d", 0, 0.5, 0.5], ["Co", "4i", 0.0411, 0, 0.3322], ["Co", "4i", 0.2185, 0, 0.391], ["Co", "4i", 0.3217, 0, 0.0375], ["Co", "4i", 0.3799, 0, 0.7981], ["P", "4i", 0.1991, 0, 0.1329], ["P", "4i", 0.3612, 0, 0.5464], ["P", "4i", 0.4614, 0, 0.2178]], "relaxed_in": "r²SCAN", "starting_structure": "a calculated one from the Alexandria database"}, "values": {"magnetic_order": "ferromagnetic", "kind_of_order_is_decided_in_this_method": false, "net_moment_μB_per_formula_unit": 0.81, "magnetisation_T": 0.13, "site_moments_μB": {"Hf1": -0.03, "Co2": 0.49, "Co3": 0.55, "Co4": -0.25, "Co5": 0.58}, "spin_polarisation_at_fermi_level_percent": 30, "with_spin_orbit": {"sizes_of_spin_moments_μB": {"Co": {"from": 0.03, "to": 0.58}}, "net_spin_moment_μB_per_formula_unit": 0.8}, "without_it_on_the_same_k_points": {"sizes_of_spin_moments_μB": {"Co": {"from": 0.03, "to": 0.58}}, "net_spin_moment_μB_per_formula_unit": 0.8}, "list_of_orders": [{"order": "the ground state's order (spins opposed in none of the Co2–Co3 pairs at 2.46 Å, all of the Co4–Co5 pairs at 2.50 Å, none of the Co3–Co3 pairs at 2.57 Å, none of the Co2–Co2 pairs at 3.51 Å and none of the Co5–Co5 pairs at 4.16 Å)", "energy_meV_per_magnetic_atom": 0}, {"order": "spins opposed in none of the Co2–Co3 pairs at 2.46 Å, all of the Co4–Co5 pairs at 2.50 Å, none of the Co3–Co3 pairs at 2.57 Å, all of the Co2–Co2 pairs at 3.51 Å and all of the Co5–Co5 pairs at 4.16 Å", "energy_meV_per_magnetic_atom": 3.4}, {"order": "spins opposed in none of the Co2–Co3 pairs at 2.46 Å, none of the Co3–Co3 pairs at 2.57 Å, all of the Co2–Co2 pairs at 3.51 Å and none of the Co5–Co5 pairs at 4.16 Å (0.5 μB on only 2/3 of the Co)", "energy_meV_per_magnetic_atom": 5.6}, {"order": "spins opposed in all of the Co2–Co3 pairs at 2.46 Å, none of the Co3–Co3 pairs at 2.57 Å and none of the Co2–Co2 pairs at 3.51 Å (0.3 μB on only 5/9 of the Co)", "energy_meV_per_magnetic_atom": 32}]}, "ground_state": {"method": "r²SCAN", "program": "dft", "energy_above_hull_meV_per_atom": 38}, "notes_on_the_results": {"notes": ["By their coarse meshes of k-points, the list's energies can be several meV off.", "The magnetic order is undecided, since the lowest states are too close to rank with confidence. One of them has opposed spins and no net moment, and the values are for another.", "This is the lowest state found from 50 collinear starts. The list's distances and energies, per magnetic atom, are from rougher runs with fewer k-points, on the structure relaxed from parallel spins. With the two compared states relaxed and with the full k-points, the best other state (spins opposed in none of the Co2–Co3 pairs at 2.46 Å, all of Co4–Co5 at 2.50 Å, none of Co3–Co3 at 2.57 Å, all of Co2–Co2 at 3.51 Å and all of Co5–Co5 at 4.16 Å) lies 2.4 meV per magnetic atom higher. The list leaves out further states, from +6.1 up. The atoms that count as magnetic here are 2/3 of the Co."]}}